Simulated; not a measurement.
{"formula": "BaLa2Mg9", "space_group": "R-3m", "property": "relaxed structure and formation energy", "method": {"name": "r²SCAN", "program": "dft", "known_error": "On alloys and other crystals with few anions or none in our tests, it missed measured formation enthalpies by 0.05 eV per atom and volumes by 1.5% on average. Its competing phases and elements may have used any of our builds. Put on one zero, their energies agreed within 0.13 meV per atom in nine of ten, but about one magnetic run in fifty ended in another state."}, "notes": ["A learned potential took the relaxation's first steps, and DFT finished it. No distortion of lower symmetry was looked for, except any that an order of spins or orbitals brings, so the crystal may be unstable against one.", "The hull is built from a list of measured and predicted phases of these elements, in the same method. Most of those were relaxed by a learned potential and then loosely by DFT, which in a few left the potential's cell as it was.", "The states at the Fermi level are averaged over about 0.1 eV.", "A label such as Mg1 counts that element's sites, in the structure's order.", "The formation energy is relative to bcc Ba, double hcp La and hcp Mg.", "Our list of phases has no other structure of this formula, so none was compared."], "values": {"formation_energy_eV_per_atom": -0.102, "energy_above_hull_meV_per_atom": 28, "cohesive_energy_eV_per_atom": 2.21, "band_gap_eV": 0.0, "states_at_fermi_level_per_eV_per_atom": 0.8, "unenhanced_sommerfeld_coefficient_mJ_per_K2_per_mol_of_atoms": 1.88, "density_g_per_cm3": 3.04, "volume_Å3_per_atom": 28.82, "magnetic_order": "none", "dimensions_of_bonding": 3, "is_polar": false, "nearest_neighbours_Å": {"Mg–Mg": 3.11, "La–Mg": 3.57, "Ba–Mg": 3.61}, "neighbours": {"Ba": "18 Mg (6 at 3.61 and 12 at 4.05 Å) and 2 La at 4.53 Å", "La": "12 Mg (3 at 3.57, 3 at 3.66 and 6 at 3.69 Å), 3 La at 3.79 Å and 1 Ba at 4.53 Å", "Mg1": "6 Mg at 3.11 Å and 6 La at 3.66 Å [icosahedron]", "Mg2": "9 Mg (3 at 3.13, 3 at 3.16 and 3 at 3.61 Å) and 3 Ba at 3.61 Å", "Mg3": "7 Mg at 3.11 to 3.16 Å, 3 La (1 at 3.57 and 2 at 3.69 Å) and 2 Ba at 4.05 Å [icosahedron]"}, "lowest_mixture_of_other_formulas": [{"formula": "LaMg3", "space_group": "Fm-3m", "share_of_atoms": 0.667, "formation_energy_eV_per_atom": -0.152, "structure_is_from": "the Materials Project"}, {"formula": "Ba6Mg23", "space_group": "Fm-3m", "share_of_atoms": 0.22, "formation_energy_eV_per_atom": -0.084, "structure_is_from": "the Materials Project"}, {"formula": "BaMg2", "space_group": "P6_3/mmc", "share_of_atoms": 0.114, "formation_energy_eV_per_atom": -0.097, "structure_is_from": "the Materials Project"}], "energy_above_that_mixture_meV_per_atom": 28}, "structure": {"cell": {"a": 6.258, "c": 30.59}, "sites": [["Ba", "3a", 0, 0, 0], ["La", "6c", 0, 0, 0.1482], ["Mg", "3b", 0, 0, 0.5], ["Mg", "6c", 0, 0, 0.3343], ["Mg", "18h", 0.1654, 0.8346, 0.2492]], "relaxed_in": "r²SCAN", "before_relaxation": {"source": "a calculated one from the Alexandria database", "space_group": "R-3m", "cell": {"a": 6.237, "c": 30.74}, "sites": [["Ba", "3a", 0, 0, 0], ["La", "6c", 0, 0, 0.15], ["Mg", "3b", 0, 0, 0.5], ["Mg", "6c", 0, 0, 0.3344], ["Mg", "18h", 0.1653, 0.8347, 0.2487]]}}, "notes_on_the_results": {"notes": ["The relaxed crystal is itself among the listed phases, one from Alexandria.", "No lower state came from starting with parallel or opposed spins. The first, coarse run had moments, which died in the relaxation."]}, "run_times": {"relaxation_and_ground_state": ["The learned potential PET-MAD, first guess at the structure, which DFT may not use (12 atoms): 12 s on 4 vCPUs (AMD EPYC).", "r²SCAN single point, 7 runs (12 atoms): from 7 s (108 k-points, light settings) to 21 s (108 k-points, spin-polarised, light settings) on 4 vCPUs (AMD EPYC), summing to 1.9 min.", "r²SCAN single point, 3 runs (24 atoms, 64 k-points, spin-polarised, light settings): 18 to 30 s each on 16 vCPUs, summing to 73 s.", "r²SCAN relaxation, 3 runs (12 atoms, 4 steps): from 10 s (256 k-points) to 15 s (108 k-points, spin-polarised) on 16 vCPUs (AMD EPYC), summing to 39 s.", "r²SCAN single point with band energies (12 atoms, 196 k-points, bands at 88 k-points): 10 s on 16 vCPUs (AMD EPYC).", "Together these used 41 vCPU-minutes."]}}